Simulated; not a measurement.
{"material": "amorphous SiO₂/largely crystalline HfO₂ with an oxide layer of 50% Nb and 50% P", "family": "dipole layers between amorphous silica and largely crystalline hafnia", "design": {"dopant": "P", "codopant": "Nb", "share": 50}, "added_cations_1e14_per_cm2": {"Nb": 3.63, "P": 3.63}, "method": "Learned potentials made this structure. NEP89 quenched the two films, and PET-MAD relaxed them, and then, with every mass set to 25 u, melted the middle of the stack at 5000 K, held it at 3200 K for 4.5 ps, cooled it to 1400 K in 9 ps and then to 100 K, and relaxed it. r²SCAN at 500 eV (PAW, Γ point, dipole correction) then relaxed it for up to 12 steps, towards 0.12 eV/Å. Atoms tagged 0 stayed where the potentials put them, and those tagged 2 moved as one body. The undoped stacks' and crystalline oxides' values were calculated beforehand in the DFT code, with the same PAW files. A threshold shift is the vacuum step of a blank, which is the same stack with a layer of HfO₂, less this stack's. In trials with P alone, no chain of bonds joined the silica to the hafnia in 3 of 16 cells. The shift of such a cell is that of two separate faces with the oxide between them, and not of a bonded gate stack.", "check_against_measurements": "This method missed its check: for six elements, differences between mean shifts were 0.32 V off, where 0.25 was allowed and predicting no change gives 0.44. That supports a large change's direction, and not its size. The other quantities are unchecked. No measured shift was compared for Nb. No measured shift was compared for P.", "limits": "There is no silicon channel, gate metal or fixed charge, and the layer was put at the interface by hand. The potentials have no explicit long-range electrostatics. PET-MAD's energies favour large dipoles more than r²SCAN's do, so it probably exaggerates differences between layers. The slab's free faces can set its gap. The melt's height is fixed by an assumed volume for each oxide, which the added thickness mostly repeats.", "note": "This is one small glass. Its step scatters from glass to glass by 0.6 to 1.2 V, depending on the layer, so only the mean of many is a prediction. A state's shares are as the DFT code divides it among the atoms, and another division would give other shares.", "zero_of_the_shifts": "The blank only adds HfO₂ to HfO₂, which should shift nothing, yet its vacuum step lies 0.26 ± 0.05 V from that of the stack with no layer, for an unknown cause. So the zero of these shifts is unsure by about that much, and those from the blank were mostly more negative than the measured ones.", "threshold_shift_of_all_cells_V": {"mean": -0.368, "standard_error": 0.099, "cells": 125, "mean_from_the_stack_with_no_layer": -0.098}, "r2SCAN": {"vacuum_step_hafnia_less_silica_eV": -0.977, "slab_gap_eV": 3.592, "highest_filled_state_shares": {"O": 0.96, "Si": 0.0, "Hf": 0.02, "P": 0.01, "Nb": 0.01}, "lowest_empty_state_shares": {"O": 0.33, "Si": 0.0, "Hf": 0.02, "P": 0.01, "Nb": 0.64}, "threshold_shift_V": -0.929, "largest_force_left_eV_per_angstrom": 1.666, "dopants": {"Nb": {"effective_coordination_number": 4.64, "oxygen_bond_angstrom": 1.919, "share_of_its_oxygens_on_Si": 0.37, "share_of_its_oxygens_on_Hf": 0.32}, "P": {"effective_coordination_number": 3.96, "oxygen_bond_angstrom": 1.535, "share_of_its_oxygens_on_Si": 0.25, "share_of_its_oxygens_on_Hf": 0.44}}, "Si_O_Si_bridges": 44, "oxygens_on_one_Si": 9, "O_O_bonds": 0}, "structure_from_the_learned_potentials": {"cell_angstrom": [10.5, 10.5, 30.0], "elements": "O O O O O Si O Si O O O O Si O Si O Si O Si O O O O Si O Si Si Si O Si O O O Si O Si Si O Si Si O O Si O O Si O Si O O O O O O O Si Si O O O O Si O O O O O O Si O O Si O Hf O O O O Hf Hf O O Hf O O Hf O O Hf O Hf O O O O O Hf O Hf O O O O O O O Hf O O O Hf Hf Hf O O Hf O Hf Hf O O O Hf Hf Hf O O O O O O Hf Hf Hf O O Hf O O O O O O Hf P O O Nb Nb O Nb O P P O O O O O O O O O Nb O O O O O O P O", "tags": "0001011101010110011000000001011011100000001011011100110001011111101111011222212112112211212122221211222212212112211212122211112221121112111112121111111111111111111111111111", "positions_angstrom": [[1.98, 3.914, 7.777], [7.871, 2.614, 7.895], [5.545, 5.747, 6.399], [5.13, 8.006, 10.117], [4.013, 0.08, 5.819], [1.783, 1.464, 11.793], [3.591, 5.315, 10.163], [0.819, 4.439, 11.577], [9.98, 6.447, 5.017], [7.837, 3.292, 12.497], [4.756, 4.007, 8.167], [3.639, 9.979, 14.297], [0.583, 4.335, 8.507], [7.183, 9.611, 9.679], [4.003, 8.594, 11.078], [0.914, 9.46, 8.757], [7.845, 2.907, 6.28], [0.999, 2.871, 11.945], [2.075, 10.446, 9.335], [8.814, 4.104, 5.759], [8.344, 1.584, 5.445], [6.611, 7.559, 8.076], [1.002, 4.284, 5.363], [5.262, 9.753, 6.435], [1.362, 9.98, 6.243], [8.335, 0.04, 5.967], [10.143, 5.045, 5.858], [6.747, 1.033, 13.38], [5.351, 8.254, 5.812], [4.654, 2.031, 11.227], [7.663, 1.595, 14.569], [2.798, 0.661, 8.071], [9.902, 4.966, 12.119], [7.192, 0.466, 10.568], [1.35, 0.316, 12.887], [9.176, 7.733, 5.656], [5.084, 4.227, 6.597], [10.095, 8.07, 6.952], [2.203, 3.553, 6.189], [0.196, 9.522, 7.308], [6.27, 3.27, 6.029], [4.989, 9.603, 8.022], [2.083, 10.496, 14.284], [9.394, 0.018, 7.222], [8.383, 1.435, 10.067], [4.273, 3.941, 9.67], [2.123, 1.965, 5.884], [3.331, 5.848, 11.688], [7.483, 0.279, 12.158], [5.406, 3.568, 10.882], [6.756, 10.362, 6.306], [8.835, 9.25, 5.038], [3.064, 7.438, 11.654], [5.25, 7.968, 14.6], [10.26, 2.956, 8.68], [2.582, 0.539, 6.471], [6.294, 7.138, 6.529], [3.132, 9.67, 10.291], [7.734, 7.048, 5.848], [4.572, 5.429, 12.599], [8.445, 4.102, 10.06], [8.443, 4.514, 11.63], [7.269, 5.596, 11.987], [1.996, 5.225, 12.33], [1.334, 0.953, 10.338], [10.331, 5.324, 7.46], [3.556, 2.536, 9.989], [0.874, 4.859, 10.0], [8.751, 2.749, 9.212], [5.64, 0.97, 10.473], [3.7, 4.014, 5.781], [6.002, 8.738, 8.98], [5.912, 4.299, 17.196], [1.727, 7.486, 23.455], [5.224, 0.803, 24.983], [10.476, 1.117, 23.156], [5.223, 3.61, 24.921], [8.587, 5.028, 21.164], [8.727, 2.236, 23.45], [3.661, 3.616, 20.746], [8.357, 0.723, 17.582], [1.724, 0.804, 24.978], [1.702, 6.761, 19.193], [5.113, 7.602, 21.363], [5.228, 8.864, 24.929], [5.228, 7.487, 23.459], [9.328, 8.194, 16.41], [1.9, 5.183, 17.743], [3.477, 10.152, 24.554], [8.188, 10.225, 20.532], [10.478, 10.154, 24.552], [5.279, 10.027, 20.471], [3.476, 1.118, 23.163], [8.727, 6.051, 24.98], [5.222, 6.05, 24.982], [6.98, 8.895, 22.977], [1.586, 1.491, 19.227], [10.476, 6.37, 23.16], [8.854, 6.455, 19.68], [10.413, 0.361, 19.874], [1.725, 6.05, 24.976], [3.476, 6.37, 23.16], [1.723, 3.611, 24.915], [6.976, 6.371, 23.167], [1.648, 2.815, 21.208], [3.47, 3.64, 22.965], [10.474, 4.9, 24.545], [1.307, 10.338, 17.8], [10.476, 8.891, 22.974], [8.875, 7.807, 21.328], [10.327, 3.821, 20.876], [3.472, 4.9, 24.546], [5.225, 2.236, 23.453], [5.313, 2.544, 21.404], [1.448, 9.22, 15.018], [6.978, 10.153, 24.558], [2.136, 10.471, 20.574], [1.725, 2.235, 23.447], [3.547, 9.183, 20.872], [1.73, 8.862, 24.924], [8.725, 3.612, 24.919], [10.471, 3.641, 22.962], [5.617, 6.156, 15.869], [4.949, 6.588, 19.519], [8.704, 1.284, 19.479], [8.655, 2.44, 21.265], [6.974, 3.644, 22.967], [6.976, 1.121, 23.169], [8.728, 8.863, 24.932], [1.66, 7.851, 21.244], [3.123, 5.495, 19.996], [6.974, 4.901, 24.551], [6.963, 3.741, 20.858], [0.03, 9.134, 20.848], [3.403, 7.97, 19.267], [8.731, 0.804, 24.98], [6.827, 8.89, 20.889], [10.418, 8.006, 19.209], [10.358, 6.104, 15.442], [6.063, 4.553, 14.59], [9.955, 0.099, 15.68], [3.485, 8.894, 22.973], [0.29, 5.547, 20.04], [8.728, 7.49, 23.46], [9.159, 6.647, 16.299], [6.027, 10.296, 14.213], [3.537, 6.084, 15.506], [6.116, 4.276, 12.834], [1.828, 5.764, 16.075], [3.38, 1.523, 12.144], [8.876, 1.535, 16.001], [5.414, 4.87, 20.453], [4.94, 9.254, 13.91], [7.133, 3.764, 17.896], [3.372, 2.364, 19.334], [7.638, 4.798, 18.942], [4.865, 9.176, 12.357], [1.968, 3.898, 15.291], [7.754, 6.388, 15.751], [6.988, 7.384, 19.554], [8.2, 3.285, 16.914], [10.416, 2.651, 15.513], [2.119, 1.413, 15.087], [0.537, 9.167, 16.682], [5.238, 6.836, 17.59], [10.284, 2.704, 19.216], [9.357, 6.086, 17.695], [6.927, 2.595, 18.977], [1.669, 2.383, 17.304], [1.528, 7.542, 17.105], [1.42, 2.588, 15.855], [5.627, 2.127, 12.833]]}, "structure_after_r2SCAN": {"cell_angstrom": [10.5, 10.5, 30.0], "elements": "O O O O O Si O Si O O O O Si O Si O Si O Si O O O O Si O Si Si Si O Si O O O Si O Si Si O Si Si O O Si O O Si O Si O O O O O O O Si Si O O O O Si O O O O O O Si O O Si O Hf O O O O Hf Hf O O Hf O O Hf O O Hf O Hf O O O O O Hf O Hf O O O O O O O Hf O O O Hf Hf Hf O O Hf O Hf Hf O O O Hf Hf Hf O O O O O O Hf Hf Hf O O Hf O O O O O O Hf P O O Nb Nb O Nb O P P O O O O O O O O O Nb O O O O O O P O", "tags": "0001011101010110011000000001011011100000001011011100110001011111101111011222212112112211212122221211222212212112211212122211112221121112111112121111111111111111111111111111", "positions_angstrom": [[1.98, 3.914, 7.777], [7.871, 2.614, 7.895], [5.545, 5.747, 6.399], [5.139, 8.102, 10.209], [4.013, 0.08, 5.819], [1.682, 1.546, 11.786], [3.521, 5.405, 10.091], [0.737, 4.523, 11.553], [9.98, 6.447, 5.017], [7.734, 3.405, 12.527], [4.756, 4.007, 8.167], [3.29, 10.153, 14.435], [0.583, 4.335, 8.507], [7.131, 9.687, 9.714], [3.934, 8.684, 11.094], [0.914, 9.46, 8.757], [7.845, 2.907, 6.28], [0.89, 2.95, 11.891], [2.039, 10.488, 9.336], [8.814, 4.104, 5.759], [8.344, 1.584, 5.445], [6.611, 7.559, 8.076], [1.002, 4.284, 5.363], [5.262, 9.753, 6.435], [1.362, 9.98, 6.243], [8.335, 0.04, 5.967], [10.143, 5.045, 5.858], [6.546, 1.152, 13.433], [5.351, 8.254, 5.812], [4.569, 2.14, 11.244], [7.442, 1.708, 14.648], [2.798, 0.661, 8.071], [9.821, 5.058, 12.086], [7.112, 0.543, 10.623], [1.177, 0.497, 12.936], [9.176, 7.733, 5.656], [5.084, 4.227, 6.597], [10.095, 8.07, 6.952], [2.203, 3.553, 6.189], [0.196, 9.522, 7.308], [6.27, 3.27, 6.029], [4.989, 9.603, 8.022], [1.766, 10.781, 14.416], [9.394, 0.018, 7.222], [8.339, 1.478, 10.12], [4.217, 4.018, 9.659], [2.123, 1.965, 5.884], [3.239, 5.94, 11.618], [7.32, 0.372, 12.241], [5.316, 3.688, 10.9], [6.756, 10.362, 6.306], [8.835, 9.25, 5.038], [2.951, 7.52, 11.559], [4.9, 8.177, 14.681], [10.26, 2.956, 8.68], [2.582, 0.539, 6.471], [6.294, 7.138, 6.529], [3.126, 9.761, 10.263], [7.734, 7.048, 5.848], [4.481, 5.592, 12.552], [8.411, 4.119, 10.051], [8.362, 4.578, 11.614], [7.201, 5.688, 11.925], [1.935, 5.284, 12.288], [1.269, 0.979, 10.333], [10.331, 5.324, 7.46], [3.486, 2.625, 9.982], [0.828, 4.92, 9.973], [8.74, 2.761, 9.226], [5.578, 1.086, 10.498], [3.7, 4.014, 5.781], [5.998, 8.754, 9.006], [5.544, 4.544, 17.157], [1.257, 8.029, 23.536], [4.755, 1.346, 25.064], [10.007, 1.659, 23.238], [4.754, 4.153, 25.002], [8.128, 5.495, 21.182], [8.258, 2.779, 23.532], [3.173, 4.08, 20.836], [7.546, 1.23, 17.711], [1.255, 1.346, 25.059], [1.288, 7.164, 19.302], [4.68, 8.16, 21.447], [4.758, 9.406, 25.01], [4.758, 8.03, 23.541], [9.076, 8.582, 16.45], [1.459, 5.489, 17.895], [3.008, 10.694, 24.636], [7.88, 10.761, 20.827], [10.008, 10.696, 24.634], [4.785, 10.565, 20.588], [3.006, 1.66, 23.244], [8.257, 6.594, 25.062], [4.752, 6.592, 25.064], [6.511, 9.438, 23.059], [1.14, 1.819, 19.195], [10.006, 6.912, 23.242], [8.411, 6.955, 19.76], [9.83, 0.559, 19.313], [1.255, 6.592, 25.057], [3.006, 6.913, 23.242], [1.253, 4.153, 24.997], [6.506, 6.914, 23.249], [1.209, 3.338, 21.371], [3.0, 4.182, 23.047], [10.004, 5.442, 24.626], [1.484, 10.68, 17.924], [10.006, 9.433, 23.056], [8.468, 8.307, 21.381], [9.893, 4.289, 20.977], [3.003, 5.443, 24.628], [4.755, 2.778, 23.535], [4.835, 3.038, 21.473], [0.943, 9.679, 15.236], [6.508, 10.696, 24.64], [1.344, 10.812, 20.792], [1.255, 2.778, 23.528], [3.037, 9.673, 20.956], [1.26, 9.404, 25.005], [8.255, 4.154, 25.0], [10.002, 4.184, 23.043], [5.249, 6.384, 15.947], [4.556, 7.082, 19.616], [8.271, 1.728, 19.569], [8.2, 2.921, 21.348], [6.505, 4.187, 23.049], [6.507, 1.664, 23.25], [8.258, 9.405, 25.014], [1.226, 8.296, 21.329], [2.713, 5.958, 20.103], [6.505, 5.444, 24.633], [6.49, 4.226, 20.951], [-0.371, 9.69, 20.854], [2.993, 8.434, 19.378], [8.261, 1.347, 25.061], [6.376, 9.469, 20.977], [10.061, 8.478, 19.259], [9.986, 6.416, 15.57], [5.924, 4.861, 14.582], [9.65, 0.598, 16.532], [3.015, 9.436, 23.054], [-0.155, 6.008, 20.15], [8.258, 8.032, 23.542], [8.816, 7.061, 16.403], [5.698, 10.51, 14.274], [3.167, 6.31, 15.622], [6.023, 4.448, 12.842], [1.432, 6.076, 16.225], [3.278, 1.614, 12.132], [8.396, 1.943, 16.249], [4.968, 5.385, 20.593], [4.604, 9.464, 13.999], [6.751, 4.213, 17.985], [2.841, 2.785, 19.43], [7.096, 5.366, 18.936], [4.576, 9.352, 12.445], [1.476, 4.217, 15.399], [7.401, 6.78, 15.88], [6.552, 7.968, 19.637], [7.921, 3.734, 17.083], [9.96, 2.809, 15.357], [1.769, 1.751, 15.144], [0.278, 9.612, 17.012], [4.862, 7.072, 17.675], [9.878, 3.054, 19.384], [8.99, 6.528, 17.826], [6.534, 3.11, 19.109], [0.993, 2.685, 17.318], [1.201, 7.872, 17.226], [0.914, 2.877, 15.845], [5.492, 2.286, 12.855]]}, "run_times": ["melt and quench of 2 cells with the learned potential PET-MAD, 64 runs (172 atoms): 2,159 to 6,848 s each on 4 vCPUs (AMD EPYC, Intel Xeon).", "r²SCAN relaxation, 127 runs (172 atoms): 137 to 785 s each on 16 vCPUs (AMD EPYC, Intel Xeon).", "HSE06 single point, 4 runs (172 atoms): 536 to 922 s each on 16 vCPUs (AMD EPYC, Intel Xeon)."]}